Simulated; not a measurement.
{"formula": "RhPt2Ge4", "space_group": "C2/m", "property": "electric field gradients and quadrupole couplings", "method": {"name": "r²SCAN", "program": "dft", "known_error": "These runs use's own PAW data, which differ from the ground state's."}, "notes": ["The gradients are for atoms at rest. Vzz is the tensor's principal value of largest size. A coupling is the size of eQVzz/h, for the isotope's tabulated quadrupole moment Q (Stone, IAEA, INDC(NDS)-0833, 2021). A site's number counts its element's sites in the structure's order.", "Spin–orbit coupling is left out, which can move the gradients at and beside Pt. In our tests it moved some heavy elements' by next to nothing, and Bi's in Bi₂Se₃ by over half.", "We haven't compared a gradient at Pt with measurement, so the known error doesn't cover it."], "caution": "Some of these results are doubtful; see the notes after them.", "structure": {"cell": {"a": 12.219, "b": 3.427, "c": 6.262, "beta": 116.08}, "sites": [["Rh", "2a", 0, 0, 0], ["Pt", "4i", 0.2592, 0, 0.3054], ["Ge", "4i", 0.087, 0, 0.4443], ["Ge", "4i", 0.3595, 0, 0.0321]], "relaxed_in": "r²SCAN", "starting_structure": "a calculated one from the Alexandria database"}, "values": {"sites": {"Rh": {"Vzz_1e21_V_per_m2": 6.44, "asymmetry": 0.74}, "Pt": {"Vzz_1e21_V_per_m2": 17.0, "asymmetry": 0.48, "Vzz_axis": "along b"}, "Ge1": {"Vzz_1e21_V_per_m2": 10.7, "asymmetry": 0.49, "isotope": "73Ge", "quadrupole_coupling_size_MHz": 50.8, "highest_NQR_line_MHz": 8.3}, "Ge2": {"Vzz_1e21_V_per_m2": -8.66, "asymmetry": 0.78, "isotope": "73Ge", "quadrupole_coupling_size_MHz": 41.0, "highest_NQR_line_MHz": 6.49}}}, "ground_state": {"method": "r²SCAN", "program": "dft", "energy_above_hull_meV_per_atom": 49, "magnetic_order": "none"}, "notes_on_the_results": {"notes": ["By Löwdin's projections in the DFT code, Pt's d orbitals hold 8.92 electrons, and dxy + dx²−y² − (dxz + dyz)/2 − dz² is −0.07, with z along the axis of Vzz. These counts move charge from anions to cations, so they compare only between sites with like neighbours, and to about 0.03 electron. A positive imbalance makes Vzz more positive, but uneven p orbitals, which aren't counted, often outweigh it.", "The gradient at Pt is what is left of large parts that cancel.", "At Rh, Ge1 and Ge2, a coarser mesh of k-points may change the gradient by up to a quarter, or by 0.04 × 10²¹ V/m² where it is small."]}, "run_times": {"this_property": ["r²SCAN single point with electric field gradients (7 atoms, 3,645 k-points): 78 s on 16 vCPUs (Intel Xeon).", "r²SCAN single point with electric field gradients on a coarser k-mesh as a check (7 atoms, 1,600 k-points): 1.7 min on 4 vCPUs (Intel Xeon).", "r²SCAN single point (7 atoms, 768 k-points): 15 s on 16 vCPUs (AMD EPYC).", "Together these used 32 vCPU-minutes."]}}